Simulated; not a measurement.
{"series": "Loss of X from MgX as a radical, in the gas", "what_changes": "the ligand X", "about": "These values are gathered from the members' own records, and the series may have further members that aren't given here. A pair of members is compared in the methods that have both. The methods disagree on it if two put it in opposite orders, each by more than any stated margin, and it's otherwise too close to tell if one is within that margin. Signs are counted likewise. A percentage is null where the mean size is within the margin. Agreement between methods doesn't show that they're right.", "quantities": [{"quantity": "the reaction's enthalpy at 298 K, in kJ/mol", "methods_and_checks": ["Single points, in Gaussian bases, on PBE0-D3(BJ) structures, with shared vibrational and spin–orbit terms. CCSD(T) is in a triple-zeta basis, with MP2's correction to quadruple zeta. A member may never have been made. The check that follows covers only the members that are marked as within it. On 36 measured main-group bond enthalpies (nearly all to H, halogens or alkyls, and none of them to Ga or In), ωB97M-V is off by a mean of 10 kJ/mol (3.1%), and passes the marks that were set beforehand."], "members": [{"member": "MgF (X = F)", "ωB97M-V": 414.6, "PBE0-D3(BJ)": 429.4, "r²SCAN-D4": 458.3, "ωB97M(2)": 428.8, "CCSD(T)": 430.2}, {"member": "MgCl (X = Cl)", "ωB97M-V": 299.9, "PBE0-D3(BJ)": 322.9, "r²SCAN-D4": 345.2, "ωB97M(2)": 310.5, "CCSD(T)": 305.6}, {"member": "MgBr (X = Br)", "ωB97M-V": 233.5, "PBE0-D3(BJ)": 267.0, "r²SCAN-D4": 288.7, "ωB97M(2)": 255.4, "CCSD(T)": 249.6}, {"member": "MgI (X = I)", "ωB97M-V": 161.5, "PBE0-D3(BJ)": 198.7, "r²SCAN-D4": 214.5, "ωB97M(2)": 184.8, "CCSD(T)": 177.9}], "agreement": {"margin": 4.0, "all methods": {"on_each_member's_sign": {"agree": 4, "disagree": 0}, "on_each_pair's_order": {"agree": 6, "disagree": 0}}, "PBE0-D3(BJ) against ωB97M-V": {"on_each_member's_sign": {"agree": 4, "disagree": 0}, "on_each_pair's_order": {"agree": 6, "disagree": 0}, "mean_difference": 27.1, "mean_absolute_difference_as_percent_of_the_mean_size": 9.8, "mean_absolute_difference_in_changes_between_members_as_percent_of_their_mean_size": 9.4}, "r²SCAN-D4 against ωB97M-V": {"on_each_member's_sign": {"agree": 4, "disagree": 0}, "on_each_pair's_order": {"agree": 6, "disagree": 0}, "mean_difference": 49.3, "mean_absolute_difference_as_percent_of_the_mean_size": 17.8, "mean_absolute_difference_in_changes_between_members_as_percent_of_their_mean_size": 5.1}, "ωB97M(2) against ωB97M-V": {"on_each_member's_sign": {"agree": 4, "disagree": 0}, "on_each_pair's_order": {"agree": 6, "disagree": 0}, "mean_difference": 17.5, "mean_absolute_difference_as_percent_of_the_mean_size": 6.3, "mean_absolute_difference_in_changes_between_members_as_percent_of_their_mean_size": 5.5}, "CCSD(T) against ωB97M-V": {"on_each_member's_sign": {"agree": 4, "disagree": 0}, "on_each_pair's_order": {"agree": 6, "disagree": 0}, "mean_difference": 13.5, "mean_absolute_difference_as_percent_of_the_mean_size": 4.8, "mean_absolute_difference_in_changes_between_members_as_percent_of_their_mean_size": 3.9}}}, {"quantity": "the length of the bond that breaks, in Å", "methods_and_checks": ["Relaxed in PBE0-D3(BJ), in the DFT code. On 33 measured gas-phase bond lengths, PBE0-D3(BJ) is off by a mean of 0.009 Å (0.5%), and passes the marks that were set beforehand."], "members": [{"member": "MgF (X = F)", "PBE0-D3(BJ)": 1.766}, {"member": "MgCl (X = Cl)", "PBE0-D3(BJ)": 2.211}, {"member": "MgBr (X = Br)", "PBE0-D3(BJ)": 2.363}, {"member": "MgI (X = I)", "PBE0-D3(BJ)": 2.589}]}]}